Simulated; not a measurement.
{"formula": "GaOCl", "space_group": "Pmmn", "property": "relaxed structure and formation energy", "method": {"name": "r²SCAN+rVV10", "program": "dft", "known_error": "On layered crystals in our tests, it missed measured formation enthalpies by 0.08 eV per atom and volumes by 1.9% on average. Its competing phases and elements may have used any of our builds. Put on one zero, their energies agreed within 0.13 meV per atom in nine of ten, but about one magnetic run in fifty ended in another state."}, "notes": ["A learned potential took the relaxation's first steps, and DFT finished it. No distortion of lower symmetry was looked for, except any that an order of spins or orbitals brings, so the crystal may be unstable against one.", "The hull is built from a list of measured and predicted phases of these elements, in the same method. Most of those were relaxed by a learned potential and then loosely by DFT, which in a few left the potential's cell as it was.", "The formation energy is relative to α-Ga, O₂ molecules and Cl₂ molecules.", "The gap in r²SCAN+rVV10 is typically 20 to 30% too narrow, by our tests."], "values": {"formation_energy_eV_per_atom": -1.796, "energy_above_hull_meV_per_atom": 4, "cohesive_energy_eV_per_atom": 4.19, "band_gap_eV": 4.51, "gap_is_direct": false, "least_direct_gap_eV": 4.65, "density_g_per_cm3": 4.23, "volume_Å3_per_atom": 15.86, "magnetic_order": "none", "dimensions_of_bonding": 2, "is_polar": false, "nearest_neighbours_Å": {"Ga–O": 1.93, "Ga–Cl": 2.34}, "neighbours": {"Ga": "4 O (2 at 1.93 and 2 at 2.07 Å) and 2 Cl at 2.34 Å [GaO₄Cl₂ octahedron, angles 81 to 103°]", "O": "4 Ga (2 at 1.93 and 2 at 2.07 Å)", "Cl": "2 Ga at 2.34 Å (88° apart)"}, "shortest_distances_of_other_pairs_Å": {"Ga–Ga": 3.05}, "lowest_mixture_of_other_formulas": [{"formula": "Ga2O3", "space_group": "C2/m", "share_of_atoms": 0.556, "formation_energy_eV_per_atom": -2.147, "structure_is_from": "the Materials Project"}, {"formula": "GaCl3", "space_group": "P2_1/c", "share_of_atoms": 0.444, "formation_energy_eV_per_atom": -1.366, "structure_is_by_analogy": true}], "energy_above_that_mixture_meV_per_atom": 4}, "structure": {"origin_choice": 2, "cell": {"a": 3.245, "b": 3.725, "c": 7.871}, "sites": [["Ga", "2a", 0.25, 0.25, 0.1141], ["O", "2b", 0.25, 0.75, 0.0497], ["Cl", "2b", 0.25, 0.75, 0.6722]], "relaxed_in": "r²SCAN+rVV10", "before_relaxation": {"source": "a calculated one from the Alexandria database", "space_group": "Pmmn", "origin_choice": 2, "cell": {"a": 3.288, "b": 3.795, "c": 8.652}, "sites": [["Ga", "2a", 0.25, 0.25, 0.1063], ["O", "2b", 0.25, 0.75, 0.0443], ["Cl", "2b", 0.25, 0.75, 0.6973]]}}, "notes_on_the_results": {"notes": ["Through its 4 O and 2 Cl, Ga shares edges with 6 Ga, and corners with 2 Ga (Ga–O–Ga 150°).", "The strongest bonds, judged by their lengths, form layers, and the shortest contact between those is Cl–Cl at 3.67 Å.", "The GaCl₃ in the mixture lies 5 meV per atom below a measured form, which is in space group C2/m (COD 8103997).", "Another structure of this formula, one from the Materials Project in space group Pca2_1, lies 2 meV per atom below the crystal, which counts as a tie, and its volume is about 23% larger.", "No moments survive from a start with parallel spins.", "The band gap is indirect, from a point near k = (0.4, 0, 0.5) to Γ. The least direct gap lies at Γ. Here k is in the reciprocal axes of the conventional cell."]}, "run_times": {"relaxation_and_ground_state": ["The learned potential PET-MAD, first guess at the structure, which DFT may not use (6 atoms): 15 s on 4 vCPUs (AMD EPYC).", "r²SCAN+rVV10 single point (6 atoms, 80 k-points, spin-polarised): 12 s on 4 vCPUs (Intel Xeon).", "r²SCAN+rVV10 relaxation (6 atoms, 80 k-points, 8 steps): 18 s on 4 vCPUs (Intel Xeon).", "r²SCAN+rVV10 relaxation (6 atoms, 400 k-points, 2 steps): 6 s on 16 vCPUs (Intel Xeon).", "r²SCAN+rVV10 single point with band energies, 3 runs (6 atoms, 100 k-points): from 10 s (bands at 32 k-points) to 15 s (bands at 140 k-points) on 4 vCPUs (Intel Xeon), summing to 35 s.", "Together these used 6.9 vCPU-minutes."]}}